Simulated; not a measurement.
{"material": "amorphous Si₇₆B₂₄ oxynitride with 50% N", "nominal_atomic_percent": {"B": 9.58, "N": 30.03, "O": 30.03, "Si": 30.35}, "how_its_cells_were_made": "The learned potential PET-MAD-S 1.6 cooled 6 melts of about 98 atoms (starting temperature 4100 to 4400 K) at 110 to 120 K/ps, with its pressure corrected to DFT's, to 45% of their starting temperature, and then to 300 K in a few ps. VASP, in r²SCAN+rVV10 without spin, then relaxed each glass's atoms and volume at 0 K. Springs kept the hot anions from pairing. So fast a quench leaves more disorder than a real glass has, and the composition may really crystallise or unmix.", "cell": "Number 1 of 6. One cell's values scatter about the glass's.", "atoms_in_the_cell": {"B": 10, "N": 30, "O": 30, "Si": 30}, "structure": {"method": "A learned potential's quench, last relaxed in r²SCAN+rVV10 by our DFT code.", "cubic_cell_side_angstrom": 10.452, "positions_angstrom": {"B": [[2.58, 7.97, 8.68], [7.11, 3.81, 3.81], [4.12, 9.0, 6.93], [1.04, 1.18, 0.02], [3.75, 3.87, 10.45], [1.03, 1.52, 2.53], [6.21, 7.28, 7.46], [7.61, 1.39, 0.95], [8.44, 6.11, 7.34], [10.4, 0.08, 4.14]], "N": [[1.76, 8.08, 9.82], [1.51, 6.1, 5.36], [7.38, 0.02, 1.45], [6.8, 1.86, 10.27], [10.24, 2.64, 6.12], [9.28, 7.83, 5.08], [0.95, 1.13, 3.93], [2.08, 3.43, 5.1], [8.25, 4.37, 3.21], [5.73, 6.39, 8.55], [1.6, 4.37, 7.5], [4.29, 3.83, 1.34], [1.26, 2.93, 2.25], [0.37, 6.01, 9.3], [7.93, 9.7, 9.6], [7.45, 7.06, 6.82], [2.91, 6.58, 8.36], [4.98, 7.86, 6.89], [2.93, 9.06, 7.8], [2.39, 4.44, 10.33], [9.51, 5.47, 6.51], [5.25, 8.83, 2.47], [0.11, 6.69, 3.37], [1.48, 0.16, 9.64], [9.88, 4.45, 0.71], [4.15, 5.34, 6.17], [8.06, 8.12, 2.49], [10.07, 8.59, 0.54], [6.59, 4.23, 5.17], [8.33, 5.86, 8.77]], "O": [[2.91, 7.6, 3.52], [7.3, 7.41, 0.23], [5.3, 9.94, 10.36], [9.94, 8.45, 8.27], [2.39, 5.13, 2.89], [0.79, 2.43, 10.16], [6.07, 0.61, 8.06], [6.08, 6.78, 4.21], [5.08, 2.28, 6.3], [6.9, 9.05, 4.72], [3.55, 1.22, 8.24], [4.67, 5.0, 3.53], [9.49, 0.73, 7.84], [7.96, 9.57, 6.91], [8.61, 2.19, 1.48], [9.52, 0.26, 5.18], [10.35, 9.49, 3.28], [6.69, 3.51, 7.96], [3.65, 2.53, 3.45], [1.67, 0.84, 6.63], [6.8, 4.64, 10.42], [9.67, 3.66, 8.53], [6.32, 2.87, 3.11], [7.67, 1.93, 6.1], [4.59, 3.54, 9.42], [3.99, 6.7, 1.41], [4.44, 10.16, 6.25], [0.9, 0.69, 1.39], [4.85, 1.08, 1.84], [2.63, 9.17, 1.51]], "Si": [[4.34, 6.39, 7.55], [7.89, 8.4, 5.83], [8.8, 3.75, 1.83], [1.87, 5.35, 8.91], [10.21, 6.4, 5.22], [6.95, 6.18, 9.7], [9.14, 1.35, 6.36], [5.68, 10.19, 1.49], [0.14, 7.68, 9.58], [9.51, 8.07, 3.38], [10.36, 4.02, 7.11], [3.96, 5.28, 2.15], [6.58, 8.14, 3.41], [2.28, 0.22, 8.07], [1.02, 3.68, 0.71], [2.35, 3.46, 3.46], [6.26, 3.34, 9.52], [8.88, 9.7, 8.23], [8.23, 8.83, 0.77], [4.9, 2.57, 2.43], [9.54, 4.95, 9.52], [6.52, 3.04, 6.4], [1.34, 9.33, 0.43], [4.77, 0.98, 7.19], [3.69, 8.16, 2.19], [1.73, 6.53, 3.74], [5.42, 5.45, 4.9], [6.53, 0.25, 9.56], [1.23, 1.97, 5.5], [2.44, 4.82, 6.08]]}}, "density": {"method": "The volume that VASP's r²SCAN+rVV10 gave after the learned potential's quench.", "known_error": "It was 4% from the measured density (root mean square) in 45 oxide glasses and dense films.", "g_per_cm3": 2.69}, "thermal_conductivity": {"method": "Calculated by the harmonic theory of Allen and Feldman, in r²SCAN+rVV10 without spin, by our plane-wave PAW DFT code. That relaxed the cell's atoms again at its volume, to 0.003 eV/Å, and found its force constants by perturbation theory, at 500 eV and Γ. They were interpolated to 4×4×4 wavevectors, with the long-ranged forces of the Born charges. A mode's diffusivity sums its couplings to the others by the heat flux, and we gave that sum's delta function a Gaussian's standard deviation of 1.9 meV, which is four spacings of the lower half of the modes. The modes have Bose–Einstein statistics, and the structure is frozen at every temperature. Anharmonicity, the long free paths of sound waves, any electrons' heat and a film's interfaces are left out.", "known_error": "It usually reads low, and it failed its check on films. For about 55 bulk oxide glasses at room temperature, it gave a median 0.8 of the measured value, and 0.65 to 1.1 for eight in ten. About a quarter of those were measured as diffusivities, which we multiplied by our own heat capacities. For 19 oxide and nitride films the median was 0.8 too, but that range was 0.5 to 1.6, and it predicted the changes between one laboratory's films no better than assuming none. In–Zn and In–Ga–Zn oxides read 0.45 to 0.75, and no oxide of Hf or Zr could be checked. Other temperatures are nearly unchecked, and the cold values can be much lower still, as Si₃N₄'s was at 100 K.", "at_300_k_w_per_m_k": 1.09, "along_x_y_and_z_at_300_k_w_per_m_k": [1.04, 1.11, 1.13], "by_temperature_w_per_m_k": {"100 K": 0.425, "150 K": 0.661, "200 K": 0.845, "250 K": 0.986, "300 K": 1.09, "400 K": 1.24, "500 K": 1.34, "600 K": 1.4}}, "dielectric_response": {"method": "Perturbation theory in r²SCAN+rVV10 by our DFT code, on a shifted 2×2×2 mesh, with the ions' part from the harmonic modes at Γ. One soft mode can dominate that part in a cell.", "known_error": "These weren't themselves checked against measurements. In 356 oxide cells both constants were a median 2% above those of a method in VASP, whose static constant erred by about 25% against measured oxides. That one was 1.6 to 1.8 times too high for five of nine films with much La or Zr, and only 0.4 to 0.6 of the four highest measured constants, those of Nb₂O₅, SrTa₂O₆, LaLuO₃ and a bismuth borate.", "electronic_dielectric_constant": 3.16, "static_dielectric_constant": 6.17, "mean_born_charges_e": {"B": 2.12, "N": -2.17, "O": -1.83, "Si": 3.3}}, "run_times": ["r²SCAN+rVV10 relaxation, perturbation theory with a field and Allen–Feldman sums in our DFT code (100 atoms): 227 s on 16 vCPUs (AMD EPYC)."]}